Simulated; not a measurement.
{"formula": "BiCu2RuO6", "space_group": "C2/c", "property": "band gap", "method": {"name": "HSE06, without phonons or spin–orbit coupling", "program": "dft", "known_error": "In our tests on 44 magnetic insulators of 3d metals, HSE06 missed the measured gap, mostly an edge of absorption, by 0.7 eV on average, and was usually too wide."}, "notes": ["The least direct gap is taken within one spin.", "Spin–orbit coupling, which is left out, may narrow this gap.", "In our tests on 266 insulators with bismuth, it took 0.45 eV off the gap in the median, and up to 1.7.", "HSE06's band edges were sought on its k-mesh, at points where the ground state's bands lie at or near their edges, and where its own levels pointed to a narrower gap. So a place that symmetry doesn't fix is usually taken from those bands, and is only rough.", "HSE06 with spin–orbit coupling isn't set up here for magnets.", "Coordinates of k are in the reciprocal axes of the conventional cell.", "The remaining notes are on the crystal's structure and ground state.", "r²SCAN binds monovalent Cu in oxides too weakly against divalent Cu and the metal, by about 0.1 eV for each Cu atom in our test against measurement. So it makes Cu₂O unstable against CuO and Cu, though the real one is stable.", "Without a U, r²SCAN can turn an insulating oxide or halide with moments into a metal.", "The magnetic orders were compared without spin–orbit coupling, which is strong on Ru, and can change which is lowest.", "r²SCAN can give a metal moments that are too large, or that the real one lacks, and can choose the wrong order."], "caution": "Some of these results are doubtful; see the notes after them.", "values": {"band_gap_eV": 1.73, "gap_type": "between opposite spins", "valence_top_at": "near k = (0.77, 0, −0.08)", "conduction_bottom_at": "zone-boundary point k = (0.5, 0.5, 0)", "least_direct_gap_eV": 2.18, "least_direct_gap_at": "zone-boundary point k = (0.5, 0.5, 0)", "band_gap_with_spin_orbit_eV": null}, "structure": {"cell": {"a": 8.82, "b": 10.56, "c": 5.463, "beta": 91.75}, "sites": [["Bi", "4e", 0, 0.1418, 0.25], ["Cu", "8f", 0.1978, 0.4111, 0.3044], ["Ru", "4e", 0, 0.6881, 0.25], ["O", "8f", 0.1087, 0.2941, 0.0686], ["O", "8f", 0.1249, 0.179, 0.6075], ["O", "8f", 0.1428, 0.4368, 0.6492]], "relaxed_in": "r²SCAN", "starting_structure": "a calculated one from the Alexandria database"}, "ground_state": {"method": "r²SCAN", "program": "dft", "energy_above_hull_meV_per_atom": 119, "band_gap_eV": 0.0, "band_gap_with_spin_orbit_eV": 0.0, "magnetic_order": "ferrimagnetic"}, "notes_on_the_results": {"notes": ["The valence top is in the majority spin, and the conduction bottom in the other.", "HSE06 can hold up moments and open a false gap in a compound of a 4d or 5d metal that is really a metal, as many ruthenates and molybdates are.", "The structure was relaxed as a metal's, since r²SCAN leaves it no gap.", "The remaining notes are on the crystal's structure and ground state.", "The crystal's relaxation moved far from the starting structure."]}, "run_times": {"this_property": ["HSE06 single point with band energies (20 atoms, 54 k-points, bands at 8 k-points, spin-polarised): 96 s on 16 vCPUs (AMD EPYC)."]}}